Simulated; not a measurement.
{"formula": "BaAl(PO4)2", "space_group": "P-3m1", "property": "band gap", "method": {"name": "HSE06, without phonons or spin–orbit coupling", "program": "dft", "known_error": "In our tests HSE06 and r²SCAN disagreed on which magnets are half-metals, as on Co₂MnSi and Co₂FeSi, and we have no test of one spin's gap against measurement."}, "notes": ["HSE06 exaggerates a metal's splitting of the spins, and can make a half-metal of one that really has no such gap, or no moments.", "The calculation keeps the crystal's symmetry, so it could miss a gap that needs orbitals or charges to order, or atoms to pair.", "The remaining notes are on the crystal's structure and ground state.", "r²SCAN can give a metal moments that are too large, or that the real one lacks, and can choose the wrong order."], "caution": "The crystal's structure or ground state is in some doubt; see the notes after the results.", "structure": {"cell": {"a": 5.073, "c": 7.283}, "sites": [["Ba", "1a", 0, 0, 0], ["Al", "1b", 0, 0, 0.5], ["P", "2d", "1/3", "2/3", 0.2785], ["O", "2d", "1/3", "2/3", 0.0687], ["O", "6i", 0.1685, 0.8315, 0.3448]], "relaxed_in": "r²SCAN", "starting_structure": "a calculated one from the Alexandria database"}, "values": {"band_gap_eV": 0.0, "gap_of_one_spin_eV": 7.85, "sizes_of_the_largest_moments_within_atomic_spheres_μB": {"O": 0.11}}, "ground_state": {"method": "r²SCAN", "program": "dft", "energy_above_hull_meV_per_atom": 71, "band_gap_eV": 0.0, "magnetic_order": "ferromagnetic", "kind_of_order_is_decided_in_this_method": false}, "notes_on_the_results": {"notes": ["It is a half-metal in HSE06: the majority spin has a gap of 7.85 eV, with the Fermi level about 0.5 eV above the gap's lower edge.", "In r²SCAN it is a half-metal too.", "The remaining notes are on the crystal's structure and ground state.", "The magnetic order is undecided, since the lowest states are too close to rank with confidence.", "The ground state's Fermi level lies about 0.4 eV below a gap of about 6.2 eV, with 1 hole between them for every 12 atoms. The crystal's carriers and moments are those of holes in its anions' p bands. A functional without exact exchange spreads such holes too far, and so can a hybrid on the same symmetric structure. A real crystal would probably trap them, on single anions or in bonds between two, and not be a magnetic metal."]}, "run_times": {"this_property": ["HSE06 single point with band energies (12 atoms, 108 k-points, bands at 5 k-points, spin-polarised): 47 s on 16 vCPUs (AMD EPYC)."]}}